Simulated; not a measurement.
{"formula": "ScHf5Rh6", "space_group": "Cmmm", "property": "orbital make-up of the electronic states", "method": {"name": "r²SCAN, with Löwdin's projections of the states", "program": "our DFT code", "known_error": "In our tests on 61 crystals, our DFT code and VASP agreed within 0.05 eV on a centre and 1 point on a share nine times in ten, but another choice of orbitals often changes a share by 10 to 60% of itself, and typically moves a centre by 0.1 eV, or by 0.3 for an early metal's d and 0.7 for a metal's p."}, "notes": ["Our DFT code projects the states on free atoms' orbitals, made orthogonal by Löwdin's method, and our own script averages over energy, so counts and shares are approximate.", "A shell's centre is the mean energy of the middle 80% of its filled states, over all its element's atoms, and its marks are the means around their 10% and 90% points. Its count includes its share of the bonds, so a formally empty shell has one too.", "Energies are from the Fermi level, and states are counted down to −12 eV, or −17 for Sc 3d and Hf 5d. A shell may have gaps between its marks, so its centre is a mean and needn't be a level. Weight in a distant band can pull a mark far out, and the centre too.", "Densities of states are of both spins, and are converged to about 5%, except beside narrow peaks and in dips. Those at the Fermi level are averaged over about 0.1 eV, so beside a steep edge they take in its tail.", "The rest of the states lies in shells that aren't named, such as most elements' outer s, or in no orbital, as between the atoms. Most metals' empty p shells aren't projected on, so their neighbours' counts and shares take in part of that weight.", "The d shell of Sc is wide enough to take in part of the neighbours' states, so its weight in the filled states and at the Fermi level can be too high.", "These states are calculated without spin–orbit coupling, which would split Hf 5d."], "structure": {"cell": {"a": 4.551, "b": 13.654, "c": 6.621}, "sites": [["Sc", "2a", 0, 0, 0], ["Hf", "2d", 0, 0, 0.5], ["Hf", "4i", 0, 0.3347, 0], ["Hf", "4j", 0, 0.3336, 0.5], ["Rh", "4l", 0, 0.5, 0.254], ["Rh", "8n", 0, 0.1686, 0.2503]], "relaxed_in": "r²SCAN", "starting_structure": "a calculated one from the Alexandria database"}, "values": {"filled_shells": {"Sc 3d": {"electrons_per_atom": 1.7, "centre_eV": -2.88, "lower_mark_eV": -4.8, "upper_mark_eV": -0.4}, "Hf 5d": {"electrons_per_atom": 2.8, "centre_eV": -3.33, "lower_mark_eV": -5.1, "upper_mark_eV": -0.7}, "Rh 4d": {"electrons_per_atom": 8.3, "centre_eV": -3.4, "lower_mark_eV": -4.8, "upper_mark_eV": -1.8}}, "states_at_the_fermi_level_per_eV_per_atom": 0.84, "mean_states_per_eV_per_atom_in_ranges_from_the_fermi_level": {"−1.5 to 0 eV": 0.41, "−0.3 to 0 eV": 0.79, "0 to 0.3 eV": 0.89, "0 to 1.5 eV": 1.09}, "shares_at_the_fermi_level_percent": {"Rh 4d": 41, "Hf 5d": 38, "Sc 3d": 6, "the rest": 16}, "states_at_the_fermi_level_per_eV_per_atom_of_its_element": {"Sc 3d": 0.6, "Hf 5d": 0.76, "Rh 4d": 0.69}}, "ground_state": {"method": "r²SCAN", "program": "our DFT code", "energy_above_hull_meV_per_atom": 53, "magnetic_order": "none"}, "notes_on_the_results": {"notes": ["Within 1.5 eV of the Fermi level the density of states, per eV and atom and averaged over about 0.1 eV, is highest (1.41) at the upper end of that range. Within 1.5 eV of the Fermi level it is lowest (0.20) at −1.10 eV."]}, "run_times": {"this_property": ["Our DFT code, r²SCAN single point with density of states (12 atoms, 384 k-points, 2,250-point k-mesh for the density of states): 63 s on 16 vCPUs (AMD EPYC)."]}}